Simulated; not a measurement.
{"formula": "HfRh4Zn2In", "space_group": "P4/mmm", "property": "relaxed structure and formation energy", "method": {"name": "r²SCAN", "program": "dft", "known_error": "On alloys and other crystals with few anions or none in our tests, it missed measured formation enthalpies by 0.05 eV per atom and volumes by 1.5% on average. Its competing phases and elements may have used one too. Put on one zero, their energies agreed within 0.13 meV per atom in nine of ten, but about one magnetic run in fifty ended in another state."}, "notes": ["A learned potential took the relaxation's first steps, and DFT finished it. No distortion of lower symmetry was looked for, except any that an order of spins or orbitals brings, so the crystal may be unstable against one.", "The values with spin–orbit coupling rest on a further run, with no atom moved. All the others leave it out.", "The hull is built from a list of measured and predicted phases of these elements, in the same method. Most of those were relaxed by a learned potential and then loosely by DFT, which in a few left the potential's cell as it was.", "In our tests the cohesive energies of 22 transition metals missed by 0.4 eV per atom on average, and a compound carries its elements' errors in proportion.", "The states at the Fermi level are averaged over about 0.1 eV.", "A label such as Zn1 counts that element's sites, in the structure's order.", "Our list of phases has no other structure of this formula, so none was compared."], "values": {"formation_energy_eV_per_atom": -0.729, "energy_above_hull_meV_per_atom": 0, "cohesive_energy_eV_per_atom": 4.91, "band_gap_eV": 0.0, "states_at_fermi_level_per_eV_per_atom": 0.18, "unenhanced_sommerfeld_coefficient_mJ_per_K2_per_mol_of_atoms": 0.43, "density_g_per_cm3": 11.58, "volume_Å3_per_atom": 14.97, "magnetic_order": "none", "formation_energy_with_spin_orbit_eV_per_atom": -0.729, "band_gap_with_spin_orbit_eV": 0.0, "states_at_fermi_level_with_spin_orbit_per_eV_per_atom": 0.18, "dimensions_of_bonding": 3, "is_polar": false, "nearest_neighbours_Å": {"Hf–Rh": 2.69, "Rh–In": 2.69, "Rh–Zn": 2.69}, "neighbours": {"Hf": "8 Rh at 2.69 Å and 6 Zn (4 at 3.09 and 2 at 3.13 Å)", "Rh": "2 Hf at 2.69 Å, 4 Zn at 2.69 Å, 2 In at 2.69 Å and 6 Rh (4 at 3.09 and 2 at 3.13 Å)", "Zn1": "8 Rh at 2.69 Å, 4 In at 3.09 Å and 2 Hf at 3.13 Å", "Zn2": "8 Rh at 2.69 Å, 4 Hf at 3.09 Å and 2 In at 3.13 Å", "In": "8 Rh at 2.69 Å and 6 Zn (4 at 3.09 and 2 at 3.13 Å)"}, "lowest_mixture_of_other_formulas": [{"formula": "HfRh2Zn", "space_group": "Fm-3m", "share_of_atoms": 0.333, "formation_energy_eV_per_atom": -0.9, "structure_is_from": "the Materials Project"}, {"formula": "HfRh4Zn3", "space_group": "P4/mmm", "share_of_atoms": 0.333, "formation_energy_eV_per_atom": -0.709, "structure_is_from": "OQMD"}, {"formula": "Rh4ZnIn3", "space_group": "P4/mmm", "share_of_atoms": 0.333, "formation_energy_eV_per_atom": -0.517, "structure_is_from": "Alexandria"}], "energy_above_that_mixture_meV_per_atom": -20}, "structure": {"cell": {"a": 4.375, "c": 6.26}, "sites": [["Hf", "1a", 0, 0, 0], ["Rh", "4i", 0, 0.5, 0.2498], ["Zn", "1b", 0, 0, 0.5], ["Zn", "1c", 0.5, 0.5, 0], ["In", "1d", 0.5, 0.5, 0.5]], "relaxed_in": "r²SCAN", "before_relaxation": {"source": "a calculated one from the Open Quantum Materials Database", "space_group": "P4/mmm", "cell": {"a": 4.411, "c": 6.33}, "sites": [["Hf", "1a", 0, 0, 0], ["Rh", "4i", 0, 0.5, 0.2488], ["Zn", "1b", 0, 0, 0.5], ["Zn", "1c", 0.5, 0.5, 0], ["In", "1d", 0.5, 0.5, 0.5]]}}, "notes_on_the_results": {"notes": ["The formation energy is relative to hcp Hf, fcc Rh, hcp Zn and tetragonal In.", "No lower state came from starting with parallel spins."]}, "run_times": {"relaxation_and_ground_state": ["The learned potential PET-MAD, first guess at the structure, which DFT may not use (8 atoms): 16 s on 4 vCPUs (AMD EPYC).", "r²SCAN single point, 5 runs (8 atoms): from 7 s (256 k-points, light settings) to 13 s (256 k-points, spin-polarised, light settings) on 4 vCPUs (AMD EPYC), summing to 52 s.", "r²SCAN relaxation (8 atoms, 294 k-points, 5 steps): 17 s on 4 vCPUs (AMD EPYC).", "r²SCAN relaxation (8 atoms, 720 k-points, 4 steps): 13 s on 16 vCPUs (AMD EPYC).", "r²SCAN single point with band energies (8 atoms, 392 k-points, bands at 186 k-points): 21 s on 4 vCPUs (AMD EPYC).", "r²SCAN single point with density of states (8 atoms, 245 k-points, 1,960-point k-mesh for the density of states): 13 s on 4 vCPUs (AMD EPYC).", "r²SCAN+SOC single point with density of states (8 atoms, 245 k-points, 1,960-point k-mesh for the density of states): 16 s on 16 vCPUs (AMD EPYC).", "Together these used 16 vCPU-minutes."]}}